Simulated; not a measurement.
{"formula": "K2H7P3O9", "space_group": "P-1", "property": "lattice thermal conductivity", "of": {"temperature_K": 300}, "method": {"name": "the phonons' Boltzmann equation with three-phonon, four-phonon and isotope scattering, and wave-like tunnelling between branches, on forces from r²SCAN", "program": "The DFT code, phono3py 4.13 and FourPhonon 1.3, with our own scripts for the force constants", "known_error": "In our tests near 300 K, some in PBEsol, crystals that were too anharmonic for this method or had imaginary modes came out at 0.3 to 4 times the measured value."}, "notes": ["An element's sites are numbered in the order in which the structure lists them.", "Wavevectors q are in the reciprocal axes of the conventional cell.", "The remaining notes are on the crystal's structure and ground state.", "The gap in r²SCAN is typically 20 to 30% too narrow, by our tests."], "caution": "Some of these results are doubtful; see the notes after them.", "values": {"conductivity_W_per_m_K": null}, "structure": {"cell": {"a": 7.601, "b": 8.504, "c": 8.984, "alpha": 78.63, "beta": 67.39, "gamma": 87.57}, "sites": [["K", "2i", 0.0871, 0.0784, 0.152], ["K", "2i", 0.1842, 0.5972, 0.0971], ["H", "2i", 0.1549, 0.5885, 0.5035], ["H", "2i", 0.202, 0.2554, 0.6355], ["H", "2i", 0.2497, 0.9146, 0.4222], ["H", "2i", 0.3531, 0.2949, 0.2503], ["H", "2i", 0.4243, 0.5186, 0.6628], ["H", "2i", 0.4293, 0.9147, 0.6239], ["H", "2i", 0.4485, 0.8228, 0.2101], ["P", "2i", 0.0337, 0.7189, 0.5158], ["P", "2i", 0.3558, 0.3658, 0.7555], ["P", "2i", 0.4398, 0.8955, 0.7785], ["O", "2i", 0.0035, 0.2406, 0.6408], ["O", "2i", 0.1338, 0.3213, 0.3228], ["O", "2i", 0.1521, 0.8601, 0.5299], ["O", "2i", 0.178, 0.3747, 0.9013], ["O", "2i", 0.2465, 0.9078, 0.9072], ["O", "2i", 0.3362, 0.264, 0.6354], ["O", "2i", 0.401, 0.9895, 0.2388], ["O", "2i", 0.4711, 0.7038, 0.2026], ["O", "2i", 0.4933, 0.2825, 0.1878]], "relaxed_in": "r²SCAN", "starting_structure": "a measured one from the Crystallography Open Database"}, "ground_state": {"method": "r²SCAN", "program": "dft", "energy_above_hull_meV_per_atom": 18, "magnetic_order": "none"}, "notes_on_the_results": {"notes": ["The conductivity isn't settled, since the calculation gives its phonons a mean width of 19.6% of their frequencies, counting none as over 100%, which is too wide for the method, whose limit is 8%. That width may be the method's error, since the crystal has stiff bonds, with phonons up to 3072 cm⁻¹, and where such bonds swing, as in a molecular ion, this method can overstate four-phonon scattering. Without four-phonon scattering, whose calculated rates are unsure once they are so high, the mean width would be 4.0%. The fitted force constants give no imaginary phonon.", "The solution itself came to 0.95 W/(m K), as a mean over directions. That and the figures below may be far off, and count as no values. In our tests, crystals that were too anharmonic mostly came out at 0.4 to 0.9 times their measured conductivities, but CuI at 4 times. The force constants were fitted to the forces in 142 randomly displaced supercells, with Born charges found by perturbation theory with r²SCAN.", "By direction, the solution came to 1.03 W/(m K) along a, 0.99 along b and 0.76 along c, and its principal values are 0.76, 0.99 and 1.10. The lowest lies 4° from c.", "The heat capacity is 1.74 MJ/(m³ K). In displacements as large as classical thermal motion's, the cubic forces are 16% of the harmonic ones. The strongest bonds set that figure, which says little of a loosely held atom. Over all the modes, most of which carry little heat, the phonons' widths are on average 19.6% of their frequencies, and would be 4.0% without four-phonon scattering. Four-phonon collisions make 46% of the scattering of those that carry the heat.", "Half of the heat is carried by phonons below 34 cm⁻¹, and nine tenths below 103, in a spectrum that reaches 3072 and whose widest gap runs from 1320 to 2435. Half is carried by free paths of over 5.5 nm, in modes that hold 0.48% of the heat capacity. Half is carried by phonons that are faster than 2.0 km/s, and half by those that live longer than 2.2 ps. These medians follow whichever modes still carry the heat, so more scattering can raise them.", "By frequency, in steps of 20 cm⁻¹ from zero, the shares of the heat are 19, 43, 19, 6, 2, 1, 2, 1 and 1%, with 5% above 180. By branch, counted from the lowest at each wavevector, the first 6 carry 26, 29, 24, 1, 2 and 1%, and the other 120 together 17%.", "These are the 8 modes with the largest shares of the heat on this mesh of 125 wavevectors, each with its number of equivalent wavevectors, its frequency, speed and lifetime, and their joint share: branch 3 at q = (0, 1/5, 0), ×2, 29 cm⁻¹, 3.6 km/s, 4.3 ps, 6.0%; branch 2 at q = (0, 0, 1/5), ×2, 20 cm⁻¹, 2.4 km/s, 6.5 ps, 3.9%; branch 1 at q = (1/5, 0, 0), ×2, 18 cm⁻¹, 2.1 km/s, 6.5 ps, 3.5%; branch 2 at q = (0, 1/5, 0), ×2, 15 cm⁻¹, 2.2 km/s, 6.9 ps, 3.5%; branch 3 at q = (0, 1/5, 1/5), ×2, 37 cm⁻¹, 3.4 km/s, 2.8 ps, 3.4%; branch 3 at q = (1/5, 0, 1/5), ×2, 41 cm⁻¹, 3.7 km/s, 2.1 ps, 3.4%; branch 1 at q = (0, 1/5, 0), ×2, 12 cm⁻¹, 1.6 km/s, 11 ps, 3.3%; branch 3 at q = (1/5, 0, 0), ×2, 42 cm⁻¹, 3.7 km/s, 1.6 ps, 2.7%. The modes nearest Γ also stand for the longer waves that the mesh misses, so their shares, and those of the lowest frequencies, depend on the mesh. The four-phonon rates are sampled at random, so the lifetime and share of a mode that is scattered mostly that way can be far off.", "It would be 30% higher without four-phonon scattering, the same with one isotope of each element, and the same by relaxation times. Tunnelling between modes gives 78% of it, or 0.74 W/(m K), which is left out of the shares of the heat above. Our own correction for the longest sound waves, which phono3py's mesh samples poorly, gives 5% of the conductivity. In grains of 100 nm, whose walls scatter every phonon, it is 0.93 W/(m K), or 98% as much. That includes 0.74 W/(m K) of tunnelling, which was calculated again with the walls' scattering added to the modes' widths. Of the heat in those grains, tunnelling aside, half is carried below 35 cm⁻¹ and nine tenths below 115, and the lowest three branches carry 77%. With tunnelling, the conductivity within such a grain is 1.01 W/(m K) along a, 0.97 along b and 0.75 along c. Tunnelling isn't calculated again for the mean values without four-phonon scattering and with one isotope of each element, but is held at 0.74 W/(m K).", "By the fitted force constants, the lowest optical mode at Γ is 53 cm⁻¹, with 61% of its kinetic energy on O (18% on O6 and 16% on O8) and 33% on P (21% on P2 and 10% on P3); and the lowest mode of the waves that double the cell, at q = (0, 1/2, 0), is 24 cm⁻¹, moving the atoms mostly along a, with 47% of its kinetic energy on O, 29% on P (11% on P3) and 22% on K (15% on K1). Under 40 cm⁻¹ the fit can be off by tens of cm⁻¹, and can hide a weak instability. A mode can be low because its atoms are heavy, so these shares needn't show which atom is held most loosely.", "At 300 K its phonons are strongly damped. Heat then also shifts their frequencies, which is left out, and can change the value by a third or more. The widths and the four-phonon share may be too high, and the conductivity too low, since the crystal has stiff bonds, with phonons up to 3072 cm⁻¹, and where such bonds swing, as in a molecular ion, this method can overstate four-phonon scattering. Hydrogen's zero-point motion is large, and its effect on the force constants is left out. In our test, r²SCAN gave LiH 1.5 times its measured conductivity, and NaH 3 times a pressed pellet's.", "In its harmonic spectrum, by frozen waves, a mode at Γ or on the zone's boundary is too soft, beside the calculation's noise, to be sure of its frequency or that it's real."]}, "run_times": {"this_property": ["Drawing of randomly displaced supercells: 9 s on 4 vCPUs (AMD EPYC).", "r²SCAN single point, 146 runs: from 6 s (126 atoms, 2 k-points) to 58 s (168 atoms, 4 k-points) on 16 vCPUs, summing to 41 min.", "r²SCAN DFPT permittivity and Born charges with their ground state (42 atoms, 3×3×3 k-mesh, further k-points of its own for the field's response): 22 s on 16 vCPUs (AMD EPYC).", "phono3py and FourPhonon, phonon Boltzmann transport with three-phonon scattering and randomly sampled four-phonon processes, after a fit of force constants to given forces (42 atoms, 125 three-phonon q-points): 81 min on 16 vCPUs (AMD EPYC).", "Together these used 33 vCPU-hours."]}}